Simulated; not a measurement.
{"formula": "PtAu3Bi6", "space_group": "P2_1/c", "property": "orbital make-up of the electronic states", "method": {"name": "r²SCAN+rVV10, with Löwdin's projections of the states", "program": "our DFT code", "known_error": "In our tests on 61 crystals, our DFT code and VASP agreed within 0.05 eV on a centre and 1 point on a share nine times in ten, but another choice of orbitals often changes a share by 10 to 60% of itself, and typically moves a centre by 0.1 eV, or by 0.3 for an early metal's d and 0.7 for a metal's p."}, "notes": ["Our DFT code projects the states on free atoms' orbitals, made orthogonal by Löwdin's method, and our own script averages over energy, so counts and shares are approximate.", "A shell's centre is the mean energy of the middle 80% of its filled states, over all its element's atoms, and its marks are the means around their 10% and 90% points. Its count includes its share of the bonds, so a formally empty shell has one too.", "Energies are from the Fermi level, and states are counted down to −12 eV, or −17 for Bi 6s and Bi 6p. A shell may have gaps between its marks, so its centre is a mean and needn't be a level. Weight in a distant band can pull a mark far out, and the centre too.", "Densities of states are of both spins, and are converged to about 5%, except beside narrow peaks and in dips. Those at the Fermi level are averaged over about 0.1 eV, so beside a steep edge they take in its tail.", "The rest of the states lies in shells that aren't named, such as most elements' outer s, or in no orbital, as between the atoms. Most metals' empty p shells aren't projected on, so their neighbours' counts and shares take in part of that weight.", "These states are calculated without spin–orbit coupling, which would split Au 5d, Bi 6p and Pt 5d."], "values": {"filled_shells": {"Pt 5d": {"electrons_per_atom": 9.0, "centre_eV": -3.52, "lower_mark_eV": -5.0, "upper_mark_eV": -2.0}, "Au 5d": {"electrons_per_atom": 9.7, "centre_eV": -4.77, "lower_mark_eV": -5.8, "upper_mark_eV": -3.3}, "Bi 6s": {"electrons_per_atom": 1.9, "centre_eV": -10.99, "lower_mark_eV": -12.5, "upper_mark_eV": -4.8}, "Bi 6p": {"electrons_per_atom": 3.2, "centre_eV": -3.21, "lower_mark_eV": -6.6, "upper_mark_eV": -0.6}}, "states_at_the_fermi_level_per_eV_per_atom": 0.41, "mean_states_per_eV_per_atom_in_ranges_from_the_fermi_level": {"−1.5 to 0 eV": 0.48, "−0.3 to 0 eV": 0.41, "0 to 0.3 eV": 0.4, "0 to 1.5 eV": 0.43}, "shares_at_the_fermi_level_percent": {"Bi 6p": 71, "Au 5d": 7, "Pt 5d": 5, "Bi 6s": 5, "the rest": 12}, "states_at_the_fermi_level_per_eV_per_atom_of_its_element": {"Pt 5d": 0.21, "Au 5d": 0.096, "Bi 6s": 0.035, "Bi 6p": 0.48}}, "structure": {"cell": {"a": 7.503, "b": 6.913, "c": 12.054, "beta": 123.69}, "sites": [["Pt", "2a", 0, 0, 0], ["Au", "2d", 0.5, 0, 0.5], ["Au", "4e", 0.3485, 0.1875, 0.8014], ["Bi", "4e", 0.0568, 0.5172, 0.7479], ["Bi", "4e", 0.2236, 0.6479, 0.0878], ["Bi", "4e", 0.3966, 0.1522, 0.0867]], "relaxed_in": "r²SCAN+rVV10", "starting_structure": "a calculated one from the Alexandria database"}, "ground_state": {"method": "r²SCAN+rVV10", "program": "our DFT code", "energy_above_hull_meV_per_atom": 59, "magnetic_order": "none"}, "notes_on_the_results": {"notes": ["Within 1.5 eV of the Fermi level the density of states, per eV and atom and averaged over about 0.1 eV, is highest (0.55) at −1.40 eV. Within 1.5 eV of the Fermi level it is lowest (0.35) at +0.70 eV."]}, "run_times": {"this_property": ["Our DFT code, r²SCAN+rVV10 single point with density of states (20 atoms, 100 k-points, 630-point k-mesh for the density of states): 3.5 min on 16 vCPUs (Intel Xeon)."]}}